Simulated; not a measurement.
{"formula": "Zr2FeCo3", "space_group": "R-3m", "property": "orbital make-up of the electronic states", "method": {"name": "r²SCAN, with Löwdin's projections of the states", "program": "our DFT code", "known_error": "In our tests on 61 crystals, our DFT code and VASP agreed within 0.05 eV on a centre and 1 point on a share nine times in ten, but another choice of orbitals often changes a share by 10 to 60% of itself, and typically moves a centre by 0.1 eV, or by 0.3 for an early metal's d and 0.7 for a metal's p."}, "notes": ["Our DFT code projects the states on free atoms' orbitals, made orthogonal by Löwdin's method, and our own script averages over energy, so counts and shares are approximate.", "A shell's centre is the mean energy of the middle 80% of its filled states, over all its element's atoms, and its marks are the means around their 10% and 90% points. Its count includes its share of the bonds, so a formally empty shell has one too.", "Energies are from the Fermi level, and states are counted down to −12 eV, or −17 for Zr 4d. A shell may have gaps between its marks, so its centre is a mean and needn't be a level. Weight in a distant band can pull a mark far out, and the centre too.", "Densities of states are of both spins, and are converged to about 5%, except beside narrow peaks and in dips. Those at the Fermi level are averaged over about 0.1 eV, so beside a steep edge they take in its tail.", "The rest of the states lies in shells that aren't named, such as most elements' outer s, or in no orbital, as between the atoms. Most metals' empty p shells aren't projected on, so their neighbours' counts and shares take in part of that weight.", "The remaining notes are on the crystal's structure and ground state.", "r²SCAN puts the magnetic metals Cr, Fe and Co too low in energy beside many of their compounds, so one that has been made can seem unstable, most of all where that element is among its competing phases.", "r²SCAN can give a metal moments that are too large, or that the real one lacks, and can choose the wrong order."], "structure": {"cell": {"a": 5.003, "c": 11.851}, "sites": [["Zr", "6c", 0, 0, 0.3735], ["Fe", "3a", 0, 0, 0], ["Co", "9d", 0.5, 0, 0.5]], "relaxed_in": "r²SCAN", "starting_structure": "a calculated one from the Materials Project"}, "values": {"filled_shells": {"Zr 4d": {"electrons_per_atom": 3.2, "centre_eV": -2.56, "lower_mark_eV": -4.8, "upper_mark_eV": -0.6}, "Fe 3d": {"electrons_per_atom": 6.7, "centre_eV": -3.0, "lower_mark_eV": -4.6, "upper_mark_eV": -1.2}, "Co 3d": {"electrons_per_atom": 7.8, "centre_eV": -2.55, "lower_mark_eV": -4.2, "upper_mark_eV": -1.0}}, "states_at_the_fermi_level_per_eV_per_atom": 0.73, "mean_states_per_eV_per_atom_in_ranges_from_the_fermi_level": {"−1.5 to 0 eV": 0.85, "−0.3 to 0 eV": 0.65, "0 to 0.3 eV": 1.12, "0 to 1.5 eV": 1.28}, "shares_at_the_fermi_level_percent": {"Co 3d": 39, "Zr 4d": 38, "Fe 3d": 8, "the rest": 15}, "states_at_the_fermi_level_per_eV_per_atom_of_its_element": {"Zr 4d": 0.83, "Fe 3d": 0.37, "Co 3d": 0.57}}, "ground_state": {"method": "r²SCAN", "program": "our DFT code", "energy_above_hull_meV_per_atom": 68, "magnetic_order": "ferromagnetic"}, "notes_on_the_results": {"notes": ["Within 1.5 eV of the Fermi level the density of states, per eV and atom and averaged over about 0.1 eV, is highest (1.87) at +0.95 eV. It stays above half of that from +0.08 to +1.43 eV. Within 1.5 eV of the Fermi level it is lowest (0.58) at −0.90 eV."]}, "run_times": {"this_property": ["Our DFT code, r²SCAN single point with density of states (6 atoms, 9×9×9 k-mesh, 16×16×16 k-mesh for the density of states, spin-polarised): 60 s on 16 vCPUs (Intel Xeon)."]}}